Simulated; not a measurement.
{"formula": "SrTiSi2O7", "space_group": "Cmcm", "property": "pair of antisites", "of": {"defect": "Si and Ti on each other's sites", "charge": 0}, "method": {"name": "r²SCAN supercell, relaxed in a fixed cell", "program": "dft", "known_error": "It wasn't checked against measurement; in our tests larger cells changed it by up to 0.52 eV, and may change it by more where the two atoms aren't neighbours or leave their sites."}, "notes": ["Two nearby atoms of unlike elements, from among Si, Sr and Ti, were exchanged in a supercell of 88 atoms that repeats every 10.5 Å, and all atoms were relaxed in the fixed cell.", "Only the neutral defect was calculated, though in a crystal with a gap a charged one may cost less.", "The remaining notes are on the crystal's structure and ground state.", "In a wide-gap oxide of Ti, V, Nb, Ta, Mo or W, the gap in r²SCAN is typically 0 to 15% below the measured edge of absorption, by our tests."], "values": {"energy_to_exchange_two_nearby_atoms_eV": 2.58}, "structure": {"cell": {"a": 5.352, "b": 14.462, "c": 7.083}, "sites": [["Sr", "4c", 0, 0.3011, 0.25], ["Ti", "4c", 0, 0.6085, 0.25], ["Si", "8f", 0, 0.1092, 0.5251], ["O", "4a", 0, 0, 0], ["O", "4c", 0, 0.4934, 0.25], ["O", "4c", 0, 0.8606, 0.25], ["O", "16h", 0.25, 0.154, 0.0622]], "relaxed_in": "r²SCAN", "starting_structure": "a calculated one from the Materials Project"}, "ground_state": {"method": "r²SCAN", "program": "dft", "energy_above_hull_meV_per_atom": 13, "magnetic_order": "none"}, "notes_on_the_results": {"notes": ["The cheapest pair is Si–Ti (3.31 Å), whose exchange takes 2.58 eV.", "The mean distance to the atoms that were nearest to each site goes from 1.62 to 1.80 Å with Ti on Si's site (4 O) and from 1.66 to 1.58 Å with Si on Ti's site (1 O). The only distance that shortens by 0.4 Å or more, to under 3.6 Å, is O–O, from 3.77 to 3.30 Å.", "The crystal's gap in r²SCAN is 4.25 eV, and the swap leaves 4.0 electrons in it, about 0.9 eV above the valence band.", "A learned potential (PET-OMat) gave DFT its first guesses, and found no other low minimum by pushing the atoms around this pair, leaving aside any in which it goes back. Also relaxed: Si–Sr (3.39 Å), 1.64 eV higher. Further pairs were relaxed only with that potential, which puts Sr–Ti (3.77 Å), Sr–Ti (3.86 Å) and Si–Sr (3.37 Å) higher, though it can misrank them."]}, "run_times": {"this_property": ["The learned potential PET-OMat, relaxations of a supercell with an antisite pair (88 atoms, 5 defect positions): 3.0 min on 16 vCPUs (Intel Xeon).", "r²SCAN relaxation in a fixed cell, 3 runs (88 atoms, 9 k-points): from 23 s (6 steps) to 78 s (26 steps) on 16 vCPUs, summing to 2.5 min.", "r²SCAN single point, 5 runs (88 atoms): from 23 s to 79 s (both of those: 9 k-points, spin-polarised) on 16 vCPUs, summing to 4.8 min.", "r²SCAN single point, 2 runs (22 atoms): 9 s (36 k-points) and 14 s (72 k-points) on 4 vCPUs (Intel Xeon 6975P-C).", "Together these used 2.8 vCPU-hours.", "Its runs, timed or not, include those on the perfect crystal."]}}